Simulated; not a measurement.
{"formula": "TiCr2", "space_group": "P6_3/mmc", "property": "the elastic constants, and the bulk, shear and Young's moduli", "method": {"name": "small strains, starting from the crystal as relaxed in vdW-DF3-opt2", "program": "VASP 6.6.1", "run_in": "vdW-DF3-opt2", "as_run": ["VASP strained the relaxed crystal, in vdW-DF3-opt2."], "in_general": "The cell is strained slightly along each independent direction, its atoms are relaxed, and the elastic constants are read from the stresses, in the ground state's own method and magnetic order. The moduli are Hill's means for a dense polycrystal at 0 K. They say how a perfect crystal gives at first, and nothing of when it yields or breaks. Our DFT code, VASP or ABINIT gives the forces and stresses, and our own scripts fit the constants to them. Outside our DFT code they also relax the atoms, and they correct VASP's stress for its cutoff."}, "notes": ["VASP strained the relaxed crystal, in vdW-DF3-opt2."], "values": {"bulk_modulus_in_GPa": 208, "shear_modulus_in_GPa": 70, "Young's_modulus_in_GPa": 190}, "structure": {"cell": {"a": 4.843, "c": 7.764}, "sites": [["Ti", "4f", "1/3", "2/3", 0.0605], ["Cr", "2a", 0, 0, 0], ["Cr", "6h", 0.8301, 0.6602, 0.25]], "relaxed_in": "vdW-DF3-opt2", "starting_structure": "a measured one from the Crystallography Open Database"}, "notes_on_the_results": {"notes": ["Elastic constants in GPa (atoms relaxed under strains of about 2%, x along a and y in the plane of a and b): C₁₁ = 324, C₁₂ = 150, C₁₃ = 156, C₃₃ = 301, C₄₄ = 54.8.", "A polycrystal, by Hill's mean: bulk modulus 208 GPa, shear modulus 70.3 GPa, Young's modulus 190 GPa, Poisson's ratio 0.35."]}, "run_times": {"this_calculation": ["The learned potential PET-OMat, finite-difference Hessian to precondition DFT's relaxation, 4 runs (12 atoms): 8 to 10 s each on 4 vCPUs (AMD EPYC), summing to 38 s.", "VASP, vdW-DF3-opt2 relaxation in a fixed cell for the elastic constants, 4 runs (12 atoms, 1,152 k-points, 2 steps): 13 to 58 min each on 16 vCPUs (AMD EPYC), summing to 2.1 h.", "Together these used 34 vCPU-hours."]}}